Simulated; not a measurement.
{"formula": "TlNiO3", "space_group": "P2_1/c", "property": "a calculation that gave no result", "of": {"calculation": "magnetocrystalline anisotropy", "settings": {"functional": "r2SCAN", "self-consistent": false}}, "method": {"name": "magnetocrystalline anisotropy, for the crystal as relaxed in r²SCAN+U (U = 2.4 eV on Ni)", "program": "dft"}, "notes": ["The remaining notes are on the crystal's structure and ground state.", "In our tests on oxides of divalent Mn or Ni, the gap in r²SCAN with a U was mostly too narrow, by up to 1.8 eV.", "r²SCAN+U can choose the wrong magnetic order, or give one to a crystal that really has none."], "structure": {"cell": {"a": 5.262, "b": 5.383, "c": 9.226, "beta": 124.81}, "sites": [["Tl", "4e", 0.2328, 0.0498, 0.7485], ["Ni", "2a", 0, 0, 0], ["Ni", "2d", 0.5, 0, 0.5], ["O", "4e", 0.1572, 0.1969, 0.4464], ["O", "4e", 0.2487, 0.7128, 0.4403], ["O", "4e", 0.3647, 0.0454, 0.2603]], "relaxed_in": "r²SCAN+U (U = 2.4 eV on Ni)", "starting_structure": "a measured one from the Crystallography Open Database"}, "ground_state": {"method": "r²SCAN+U", "program": "dft", "energy_above_hull_meV_per_atom": 49, "magnetic_order": "ferromagnetic"}, "notes_on_the_results": {"notes": ["The anisotropy is not settled, since the spins' response to spin–orbit coupling comes out unstable. An unstable response may be the method's fault, or the calculated collinear order may be no minimum.", "The remaining notes are on the crystal's structure and ground state.", "The gap depends on the magnetic order: on the k-points of the final runs in r²SCAN+U, an order with opposed spins at +18.0 meV per Ni has a gap about 0.6 eV wider than the given order's."]}, "run_times": {"this_calculation": ["r²SCAN single point with force-theorem magnetic anisotropy, stopped by an error, 3 runs (20 atoms, 80 k-points, spin-polarised): 39 to 73 s each on 16 vCPUs (AMD EPYC), summing to 3.0 min."]}}